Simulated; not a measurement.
{"title": "GeH₄(g) + Cl* → H* + GeH₃Cl(g), at a surface Si atom on Cl-covered Si(001)-2×1, with one P atom just under the site", "sort": "exchange with a surface group", "process": "epitaxy on Si from the vapour, or its doping, pretreatment or contamination", "equation": "GeH₄(g) + Cl* → H* + GeH₃Cl(g)", "surface": "Cl-covered Si(001)-2×1, with one P atom just under the site: rows of dimers, eight to a cell. Each dangling bond bears Cl. The site is a surface Si atom. In the equation, * marks a group on the surface.", "molecules": ["germane"], "series": [{"series": "exchange with a surface group, as a guest atom changes (reaction: GeH₄(g) + Cl* → H* + GeH₃Cl(g); crystal: Si; face: (001)-2×1; cover of the other sites: Cl; at a surface Si atom)", "what_changes": "a guest atom", "here": "with one P atom just under the site"}, {"series": "exchange with a surface group, as the reaction changes (crystal: Si; face: (001)-2×1; cover of the other sites: Cl; a guest atom: with one P atom just under the site; at a surface Si atom)", "what_changes": "the reaction", "here": "GeH₄(g) + Cl* → H* + GeH₃Cl(g)"}], "method": {"slab": "The slab has 7 atomic layers, and was built at the bulk's r²SCAN+rVV10 lattice constants. Its lowest two layers are held, as is the underside's ending of H. The top's reconstruction and cover were chosen, and weren't tested against others. For this record DFT relaxed all but the 64 held atoms of the slab's 160 (Si₁₁₁PH₃₂Cl₁₆), in a periodic cell of 15.37 by 15.37 Å at 90° (2.36 nm²) that is 27.5 Å high.", "dft": "Plane-wave PAW DFT in our DFT code, with a cutoff of 510 eV (around which the plane waves fade out), the single k-point (0.25, 0.25), Gaussian smearing of 0.02 eV and a dipole correction. Each gas is one molecule in a box, at the same cutoff. Structures were converged on r²SCAN+rVV10's own forces, to 0.03 eV/Å unless a doubt says otherwise, by our optimiser, in which a learned potential only chooses the next point. Each energy is then a single point with a search for lower electronic states, magnetic ones included. The values in HSE06-D3(BJ), rev-vdW-DF2 and RPBE are such single points on r²SCAN+rVV10's structures, and not those methods' own minima or saddles. RPBE has no dispersion term, so can put a state that dispersion binds, as it does a large adsorbed molecule, far too high.", "search": "Paths were searched with the potential PET-MAD (PET-MAD-S 1.6, learned from r²SCAN without spin), with D3(BJ) added. From 1 choice of reacting atoms it relaxed 127 poses with the bonds half made, tried to climb from 17 of them to saddles, and drove the bonds from 10 other starts, and found 11 paths, repeats included. 4 of the lowest paths were then tried in DFT. The record gives one that runs downhill from the gas if there is one, and otherwise the lowest, preferring those without side reactions. Each saddle has a negative curvature in DFT, and was followed down on both sides. A lower path, or another reaction altogether, may exist. Any barrier between the gas and the path's start wasn't searched for in DFT.", "zero_point_terms": "They are harmonic, from the vibrations of 10 atoms at and around the reacting bonds, with all the others held. Each is for r²SCAN+rVV10's own states, and needn't suit a method whose value is between others.", "warnings": "The optimiser's points go through the program's interface for dynamics, which can warn of a trajectory's energy whenever the search jumps to an unrelated structure. A real change of electronic state at a given structure shows against its single point, and is then listed as a doubt."}, "known_errors": ["This sort of step hasn't been checked against measurements. Where 17 of our saddles' energies from the gas were set against experiments, mostly for small molecules on silicon and metals, r²SCAN+rVV10 was off by 0.38 eV on average (70% of their mean size), and too low in 16. On the same structures the error was 0.30 eV (55%) in rev-vdW-DF2, 0.28 eV (51%) in RPBE.", "In 94 random steps of this kind, a second search with two to four times the tries found a path more than 0.1 eV lower, or one with no barrier, in 6, where barriers averaged 1.0 eV. Six slower ones hadn't ended, and neither search can find a mechanism that wasn't among its routes.", "On our structures, mostly of non-metals, VASP's single points repeated 133 of r²SCAN+rVV10's barriers to 0.008 eV on average (1% of their mean size), and 159 reaction energies to 0.012 eV (1%). A finer k-mesh moved such values by under 0.01 eV on average (under 1%), and by 0.17 eV at most.", "Energies are electronic ones, extrapolated to no smearing, with no zero-point, thermal or entropy terms and no spin–orbit coupling. They hold for this slab and coverage, and the slab's size wasn't varied for this case."], "doubts": ["Some of these results are doubtful; see the notes after them."], "reacting_bonds": {"site_and_mechanism": "the two bonds swap partners", "bonds_to_form": ["H162–Si11", "Ge161–Cl159"], "bonds_to_break": ["H162–Ge161", "Si11–Cl159"]}, "outcome": "One saddle was found on the path.", "values": [{"quantity": "barrier", "definition": "The energy of the saddle less that of the path's start.", "eV": null}, {"quantity": "saddle's energy from the gas", "definition": "The energy of the saddle less that of the reactants apart. It's negative where the saddle lies below the gas's level.", "eV": null}, {"quantity": "reverse barrier", "definition": "The energy of the saddle less that of the path's end.", "eV": null}, {"quantity": "largest rise", "definition": "Each method's own largest rise from one state to a later one, between the reactants and the products, among the states that it calculated. In r²SCAN+rVV10 it's from the path's start to the saddle.", "eV": null}, {"quantity": "adsorption energy", "definition": "The energy of the path's start less that of the reactants apart. It's negative where the gas binds, before it reacts. Only places near the reacting sites were searched.", "eV": {"r²SCAN+rVV10": -0.14, "HSE06-D3(BJ)": -0.19, "rev-vdW-DF2": -0.13, "RPBE": 0.08}, "agreement": "The slab's 3 methods with dispersion agree on the sign, and span 0.06 eV, or 43% of r²SCAN+rVV10's value. RPBE, without dispersion, has the opposite sign to r²SCAN+rVV10.", "zero_point_term_to_add_eV": {"r²SCAN+rVV10": 0.03}}, {"quantity": "reaction energy", "definition": "The energy of the products apart less that of the reactants apart. It's negative where the step releases energy. The surface after was relaxed from this path's end, and may not be in its lowest form.", "eV": {"r²SCAN+rVV10": 0.27, "HSE06-D3(BJ)": 0.29, "rev-vdW-DF2": 0.25, "RPBE": 0.02}, "agreement": "The slab's 3 methods with dispersion agree on the sign, and span 0.04 eV, or 15% of r²SCAN+rVV10's value.", "zero_point_term_to_add_eV": {"r²SCAN+rVV10": 0.03}}, {"quantity": "reaction energy before anything leaves", "definition": "The energy of the path's end less that of the reactants apart.", "eV": {"r²SCAN+rVV10": 0.38, "HSE06-D3(BJ)": 0.3, "rev-vdW-DF2": 0.38, "RPBE": 1.13}, "agreement": "The slab's 3 methods with dispersion agree on the sign, and span 0.08 eV, or 21% of r²SCAN+rVV10's value. RPBE, without dispersion, has the same sign as r²SCAN+rVV10.", "zero_point_term_to_add_eV": {"r²SCAN+rVV10": 0.06}}, {"quantity": "desorption energy of what leaves", "definition": "The energy of the products apart less that of the path's end. It includes the surface's relaxation afterwards, and no barrier to it was searched for.", "eV": {"r²SCAN+rVV10": -0.12, "HSE06-D3(BJ)": -0.02, "rev-vdW-DF2": -0.13, "RPBE": -1.11}, "agreement": "The slab's 3 methods with dispersion agree on the sign, and span 0.11 eV, or 92% of r²SCAN+rVV10's value. RPBE, without dispersion, has the same sign as r²SCAN+rVV10.", "zero_point_term_to_add_eV": {"r²SCAN+rVV10": -0.03}}], "notes": ["No rate is given, since the barrier or the vibrations that were calculated don't support one.", "HSE06-D3(BJ)'s values are less sure, since the program warned of the surface before the step, the path's start, the path's end and the surface after the step (gap may close)."], "states": {"about": "All of these are r²SCAN+rVV10's, unless a key names another method. An atom's number is its place in the cell, and a bonded neighbour is any atom within about 1.3 times the sum of the covalent radii, which at a saddle can be a mere contact. Energies count from the surface before the step, with any arriving gas far away. An imaginary wavenumber is from DFT's curvature along a direction that the optimiser's model gave, so its size is a lower limit. Stiff vibrations are the harmonic ones above 1300 cm⁻¹, of the atoms around the reacting bonds alone. Bader's charges are left out where their basins were doubtful, and on a slab with covalent bonds between like atoms, where their signs can mislead. Löwdin's are on another scale, and are too positive by the electrons that their orbitals miss, as their mean shows. Atoms' moments are Hirshfeld's. A slab's gap and edges are those of the whole thin slab at its k-points, surface states and underside included, so they aren't the material's own. Those points omit Γ, so they can overstate even the slab's gap, and serve only to compare states. Where a molecule has no bound empty level, its LUMO is a state of its box. The dipole is the whole cell's, and is positive where its positive end is on top.", "in_order": [{"state": "the surface before the step", "is": "a minimum", "lengths_Å": {"Si11–Cl159": 2.05}, "bonded_neighbours_Å": {"Si11": "Cl159 2.05, Si27 2.33, Si12 2.40, P23 2.33", "Cl159": "Si11 2.05"}, "loewdin_charges_e": {"Si11": 0.42, "Cl159": -0.19, "mean of all atoms": 0.04}, "moments_muB": {"cell": 1.0}, "gap_eV": {"r²SCAN+rVV10": 0.15, "HSE06-D3(BJ)": 0.32}, "band_edges_from_the_vacuum_eV": {"r²SCAN+rVV10": {"highest_filled": -4.74, "lowest_empty": -4.58}, "HSE06-D3(BJ)": {"highest_filled": -4.78, "lowest_empty": -4.46}}, "dipole_e_Å": -1.17}, {"state": "the arriving gas", "is": "a molecule of GeH₄", "lengths_Å": {"H162–Ge161": 1.52}, "stiff_vibrations_per_cm": [2165, 2175, 2176, 2176], "bonded_neighbours_Å": {"Ge161": "H162 1.52, H165 1.52, H164 1.52, H163 1.52", "H162": "Ge161 1.52"}, "loewdin_charges_e": {"Ge161": 0.39, "H162": -0.04, "mean of all atoms": 0.04}, "homo_lumo_gap_eV": {"r²SCAN+rVV10": 8.5, "HSE06-D3(BJ)": 8.66}}, {"state": "the path's start", "is": "a minimum", "energy_eV": -0.14, "lengths_Å": {"H162–Si11": 4.66, "Ge161–Cl159": 3.72, "H162–Ge161": 1.52, "Si11–Cl159": 2.05}, "stiff_vibrations_per_cm": [2152, 2161, 2164, 2174], "bonded_neighbours_Å": {"Si11": "Cl159 2.05, Si27 2.32, Si12 2.40, P23 2.33", "Cl159": "Si11 2.05", "Ge161": "H162 1.52, H164 1.52, H165 1.52, H163 1.52", "H162": "Ge161 1.52"}, "loewdin_charges_e": {"Si11": 0.42, "Cl159": -0.18, "Ge161": 0.37, "H162": -0.05, "mean of all atoms": 0.04}, "moments_muB": {"cell": 1.0}, "gap_eV": {"r²SCAN+rVV10": 0.16, "HSE06-D3(BJ)": 0.33}, "dipole_e_Å": -1.19}, {"state": "the saddle", "is": "a saddle", "energy_eV": 1.41, "lengths_Å": {"H162–Si11": 1.51, "Ge161–Cl159": 2.75, "H162–Ge161": 2.36, "Si11–Cl159": 3.3}, "angles_deg": {"Ge161–H162–Si11": 164, "Cl159–Si11–H162": 54, "H162–Ge161–Cl159": 63, "Si11–Cl159–Ge161": 78}, "imaginary_wavenumber_per_cm": 214, "stiff_vibrations_per_cm": [1927, 2071, 2137, 2160], "bonded_neighbours_Å": {"Si11": "H162 1.51, P23 2.31, Si27 2.36, Si12 2.39", "Cl159": "Si22 2.52, Ge161 2.75", "Ge161": "H163 1.52, H165 1.52, H164 1.53, Cl159 2.75", "H162": "Si11 1.51"}, "loewdin_charges_e": {"Si11": 0.26, "Cl159": -0.37, "Ge161": 0.34, "H162": -0.05, "mean of all atoms": 0.04}, "moments_muB": {"cell": 1.0, "Ge161": 0.41}, "gap_eV": {"r²SCAN+rVV10": 0.08, "HSE06-D3(BJ)": 0.2}, "dipole_e_Å": -1.08, "other_bonds_since_the_reactants": "Si22–Cl159 formed"}, {"state": "the path's end", "is": "a minimum", "energy_eV": 0.38, "lengths_Å": {"H162–Si11": 1.48, "Ge161–Cl159": 2.19, "H162–Ge161": 2.91, "Si11–Cl159": 3.4}, "stiff_vibrations_per_cm": [2174, 2198, 2203, 2244], "bonded_neighbours_Å": {"Si11": "H162 1.48, P23 2.33, Si27 2.33, Si12 2.37", "Cl159": "Ge161 2.19", "Ge161": "H163 1.52, H165 1.52, H164 1.52, Cl159 2.19", "H162": "Si11 1.48"}, "loewdin_charges_e": {"Si11": 0.24, "Cl159": -0.28, "Ge161": 0.61, "H162": -0.05, "mean of all atoms": 0.04}, "moments_muB": {"cell": 1.0}, "gap_eV": {"r²SCAN+rVV10": 0.14, "HSE06-D3(BJ)": 0.3}, "dipole_e_Å": -0.73}, {"state": "the surface after the step", "is": "a minimum", "lengths_Å": {"H162–Si11": 1.49}, "stiff_vibrations_per_cm": [2199], "bonded_neighbours_Å": {"Si11": "H162 1.49, P23 2.32, Si27 2.34, Si12 2.40", "H162": "Si11 1.49"}, "loewdin_charges_e": {"Si11": 0.23, "H162": -0.02, "mean of all atoms": 0.04}, "moments_muB": {"cell": 1.0}, "gap_eV": {"r²SCAN+rVV10": 0.14, "HSE06-D3(BJ)": 0.3}, "band_edges_from_the_vacuum_eV": {"r²SCAN+rVV10": {"highest_filled": -4.69, "lowest_empty": -4.55}, "HSE06-D3(BJ)": {"highest_filled": -4.72, "lowest_empty": -4.42}}, "dipole_e_Å": -1.12}, {"state": "the leaving gas", "is": "a molecule of GeH₃Cl", "lengths_Å": {"Ge161–Cl159": 2.15}, "stiff_vibrations_per_cm": [2168, 2184, 2185], "bonded_neighbours_Å": {"Cl159": "Ge161 2.15", "Ge161": "H163 1.52, H164 1.52, H165 1.52, Cl159 2.15"}, "loewdin_charges_e": {"Cl159": -0.29, "Ge161": 0.65, "mean of all atoms": 0.05}, "homo_lumo_gap_eV": {"r²SCAN+rVV10": 6.65, "HSE06-D3(BJ)": 7.32}}]}, "structures": {"about": "Positions in Å of the reacting groups and the atoms that hold them, with the vacuum along +z. The slab is periodic in its plane, so two bonded atoms may be printed a cell apart. The minima and saddles are r²SCAN+rVV10's.", "the path's start": "Si11 8.39 7.70 14.83; Si12 10.79 7.68 14.93; Si22 3.79 5.77 13.80; P23 7.83 5.76 13.66; Si27 7.77 9.64 13.70; Cl159 7.51 7.54 16.67; Ge161 8.64 8.91 19.94; H162 9.53 9.60 18.92; H163 8.86 7.40 19.87; H164 8.98 9.40 21.34; H165 7.18 9.22 19.64", "the saddle": "Si11 8.43 7.63 14.92; Si12 10.82 7.68 14.93; Si22 3.89 5.82 14.08; P23 7.85 5.76 13.70; Si27 7.76 9.57 13.76; Cl159 5.65 6.14 15.86; Ge161 6.64 7.05 18.25; H162 7.95 7.45 16.34; H163 5.57 6.21 18.95; H164 8.03 6.79 18.85; H165 6.29 8.53 18.23", "the path's end": "Si11 8.49 7.70 14.87; Si12 10.86 7.69 14.89; Si22 3.76 5.79 13.90; P23 7.85 5.75 13.75; Si27 7.79 9.61 13.73; Cl159 5.79 6.20 16.31; Ge161 6.20 6.83 18.36; H162 8.08 7.60 16.29; H163 5.06 6.26 19.18; H164 7.54 6.22 18.70; H165 6.23 8.35 18.32"}, "notes_on_the_results": {"doubts": ["The products apart lie below the path's end, so the surface or the molecule has rearranged, and the desorption energy is no plain binding energy."]}, "run_times": ["relaxations with the learned potential PET-MAD and D3(BJ) (160 atoms): 29 s on 8 vCPUs (AMD EPYC).", "search for the step's paths with the learned potential PET-MAD and D3(BJ) (165 atoms): 2,756 s on 16 vCPUs (AMD EPYC).", "r²SCAN+rVV10 relaxation in our DFT code, with the learned potential PET-MAD choosing the steps, 3 runs (160 to 165 atoms): 200 to 373 s each on 16 vCPUs (AMD EPYC, Intel Xeon).", "r²SCAN+rVV10 single point in our DFT code, with a search for lower electronic states, 6 runs (160 to 165 atoms): 150 to 507 s each on 16 vCPUs (AMD EPYC, Intel Xeon).", "r²SCAN+rVV10 relaxation of a molecule in our DFT code, with the learned potential PET-MAD choosing the steps, 2 runs (5 atoms): 18 to 26 s each on 8 vCPUs (AMD EPYC).", "r²SCAN+rVV10 single point of a molecule in our DFT code, with a search for lower electronic states, 2 runs (5 atoms): 19 to 26 s each on 8 vCPUs (AMD EPYC).", "r²SCAN+rVV10 search for saddles and their ends in our DFT code, with the learned potential PET-MAD choosing the steps (165 atoms): 22,775 s on 16 vCPUs (Intel Xeon).", "rev-vdW-DF2 single point of a molecule in our DFT code, with a search for lower electronic states, 2 runs (5 atoms): 11 to 14 s each on 8 vCPUs (AMD EPYC).", "RPBE single point of a molecule in our DFT code, with a search for lower electronic states, 2 runs (5 atoms): 6 to 12 s each on 8 vCPUs (AMD EPYC).", "HSE06-D3(BJ) single point of a molecule in our DFT code, with a search for lower electronic states, 2 runs (5 atoms): 16 to 18 s each on 8 vCPUs (AMD EPYC).", "rev-vdW-DF2 single point in our DFT code, with a search for lower electronic states (160 atoms): 208 s on 16 vCPUs (AMD EPYC).", "RPBE single point in our DFT code, with a search for lower electronic states (160 atoms): 168 s on 16 vCPUs (AMD EPYC).", "HSE06-D3(BJ) single point in our DFT code, with a search for lower electronic states (160 atoms): 29 s on one H200.", "rev-vdW-DF2 single points on 4 structures in our DFT code, with a search for lower electronic states (165 atoms): 1,164 s on 16 vCPUs (AMD EPYC).", "RPBE single points on 4 structures in our DFT code, with a search for lower electronic states (165 atoms): 722 s on 16 vCPUs (AMD EPYC).", "HSE06-D3(BJ) single points on 4 structures in our DFT code, with a search for lower electronic states (165 atoms): 100 s on one H200.", "r²SCAN+rVV10 force constants by finite differences in our DFT code, 5 runs (160 to 165 atoms): 1,077 to 2,909 s each on 16 vCPUs (AMD EPYC).", "r²SCAN+rVV10 force constants by finite differences in our DFT code, 2 runs (5 atoms): 53 to 91 s each on 8 vCPUs (AMD EPYC)."]}